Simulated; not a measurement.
{"formula": "AuIn5S8", "space_group": "F-43m", "property": "effective masses", "method": {"name": "r²SCAN without spin–orbit coupling or phonons, as the bare bands' conductivity masses, averaged over each edge's carriers at 300 K", "program": "The DFT code and BoltzTraP2 26.3.1"}, "notes": ["The distance to the next band is the least at one k-point, among the states within 0.1 eV of the edge.", "Spin–orbit coupling on its heavy atoms can change the masses markedly.", "Coordinates of k are in the reciprocal axes of the conventional cell.", "The remaining notes are on the crystal's structure and ground state.", "The ground state's two gaps alone don't show whether spin–orbit coupling has inverted the bands."], "caution": "Some of these results are doubtful; see the notes after them.", "structure": {"cell": {"a": 10.857}, "sites": [["Au", "4a", 0, 0, 0], ["In", "4c", 0.25, 0.25, 0.25], ["In", "16e", 0.6305, 0.6305, 0.6305], ["S", "16e", 0.3838, 0.3838, 0.3838], ["S", "16e", 0.8684, 0.8684, 0.8684]], "relaxed_in": "r²SCAN", "starting_structure": "a calculated one from the Alexandria database"}, "values": {"electron_mass_mₑ": 0.11, "electron_density_of_states_mass_mₑ": 0.1, "effective_density_of_conduction_states_at_300_K_per_cm3": 8.4e+17, "conduction_bottom_at": "Γ", "distance_to_the_next_conduction_band_eV": 1.28, "hole_mass_mₑ": 1.4, "hole_density_of_states_mass_mₑ": 8.5, "effective_density_of_valence_states_at_300_K_per_cm3": 6.2e+20, "valence_top_at": "near k = (0.4, 0.4, 0)", "distance_to_the_next_valence_band_eV": 0.0}, "ground_state": {"method": "r²SCAN", "program": "dft", "energy_above_hull_meV_per_atom": 22, "magnetic_order": "none"}, "notes_on_the_results": {"notes": ["The gap of these bands, 0.15 eV, is well under HSE06's with spin–orbit coupling, 0.55, so a light band's mass is probably too light.", "The remaining notes are on the crystal's structure and ground state.", "In r²SCAN, a gap as narrow as this crystal's is often half the real one, or less."], "on_the_method": {"known_error": "These bands' gap is far from HSE06's, which our tests don't cover, and a light band's mass can then be off by a factor of two or more."}}, "run_times": {"this_property": ["r²SCAN single point with band energies, 2 runs (14 atoms, 4×4×4 k-mesh): 11 s (bands at 1 k-point) and 16 s (bands at 16 k-points) on 4 vCPUs (AMD EPYC).", "r²SCAN single point with band energies, 5 runs (14 atoms, 4×4×4 k-mesh): from 14 s (bands at 88 k-points) to 34 s (bands at 320 k-points) on 16 vCPUs (AMD EPYC), summing to 1.9 min.", "BoltzTraP2, band interpolation and Boltzmann transport (14 atoms, 4 bands, 446 irreducible k-points): 12 s on 4 vCPUs (AMD EPYC).", "Together these used 34 vCPU-minutes."]}}